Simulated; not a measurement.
{"material": "amorphous Hf₅₈Sc₂₃Al₁₉ oxide", "nominal_atomic_percent": {"Al": 6.81, "Hf": 20.79, "O": 64.16, "Sc": 8.24}, "how_its_cells_were_made": "The learned potential PET-MAD-S 1.6 cooled 6 melts of about 101 atoms (starting temperature 3900 to 4500 K) at 86 to 98 K/ps, with its pressure corrected to DFT's, to 45% of their starting temperature, and then to 300 K in a few ps. VASP, in r²SCAN+rVV10 without spin, then relaxed each glass's atoms and volume at 0 K. Springs kept the hot anions from pairing. So fast a quench leaves more disorder than a real glass has, and the composition may really crystallise or unmix.", "cells": 6, "density": {"method": "The volume that VASP's r²SCAN+rVV10 gave after the learned potential's quench.", "known_error": "It was 4% from the measured density (root mean square) in 45 oxide glasses and dense films.", "g_per_cm3": 7.26}, "thermal_conductivity": {"method": "Calculated by the harmonic theory of Allen and Feldman, in r²SCAN+rVV10 without spin, by our plane-wave PAW DFT code. That relaxed each cell's atoms again at its volume, to 0.003 eV/Å, and found its force constants by perturbation theory, at 500 eV and Γ. They were interpolated to 4×4×4 wavevectors, with the long-ranged forces of the Born charges. A mode's diffusivity sums its couplings to the others by the heat flux, and we gave that sum's delta function a Gaussian's standard deviation of 1.2 meV, which is four spacings of the lower half of the modes. The modes have Bose–Einstein statistics, and the structure is frozen at every temperature. Anharmonicity, the long free paths of sound waves, any electrons' heat and a film's interfaces are left out.", "known_error": "It usually reads low, and it failed its check on films. For about 55 bulk oxide glasses at room temperature, it gave a median 0.8 of the measured value, and 0.65 to 1.1 for eight in ten. About a quarter of those were measured as diffusivities, which we multiplied by our own heat capacities. For 19 oxide and nitride films the median was 0.8 too, but that range was 0.5 to 1.6, and it predicted the changes between one laboratory's films no better than assuming none. In–Zn and In–Ga–Zn oxides read 0.45 to 0.75, and no oxide of Hf or Zr could be checked. Other temperatures are nearly unchecked, and the cold values can be much lower still, as Si₃N₄'s was at 100 K.", "numerical_tests": "In tests on three to fourteen oxide cells each, other k-points, a higher cutoff or HSE06 moved the value at 300 K by under 2%. Twice the atoms moved Al₂O₃'s by 2%, and SiO₂'s by −1 ± 8%. VASP's force constants, with our own sum, agreed within 3% in two cells.", "cautions": ["Some of these results are doubtful; see the notes after them."], "at_300_k_w_per_m_k": 0.867, "its_standard_error_over_the_cells": 0.02, "by_cell_at_300_k_w_per_m_k": {"1": 0.881, "2": 0.89, "3": 0.827, "4": 0.856, "5": 0.926, "6": 0.823}, "thermal_diffusivity_at_300_k_mm2_per_s": 0.343, "by_temperature_w_per_m_k": {"100 K": 0.393, "150 K": 0.565, "200 K": 0.699, "250 K": 0.797, "300 K": 0.867, "400 K": 0.957, "500 K": 1.01, "600 K": 1.04}, "notes_on_the_results": {"cautions": ["In cells 5 and 6, some interpolated modes away from Γ are imaginary, and are left out."]}}, "minimum_thermal_conductivity": {"method": "Cahill and Pohl's formula, for comparison, with the speeds of sound from Voigt's averages of VASP's r²SCAN+rVV10 elastic constants. For those a learned potential proposed how the ions follow a strain.", "known_error": "For about 75 oxides and nitrides, the value at 300 K was a median 1.0 times the measured one, and 0.7 to 1.6 for eight in ten. Such cells' Young's moduli average about a fifth under the measured ones, so the speeds are probably a tenth low.", "longitudinal_and_transverse_speeds_km_per_s": [5.27, 2.79], "at_300_k_w_per_m_k": 1.0, "at_high_temperature_w_per_m_k": 1.1}, "thermodynamics": {"method": "Our harmonic sums over the same r²SCAN+rVV10 modes of our DFT code, at constant volume.", "known_error": "They weren't checked against measurements. They leave out anharmonicity, expansion, the glass transition and the configurational entropy.", "heat_capacity_j_per_g_k": {"100 K": 0.135, "150 K": 0.209, "200 K": 0.269, "250 K": 0.315, "300 K": 0.348, "400 K": 0.392, "500 K": 0.417, "600 K": 0.432}, "vibrational_entropy_at_300_k_j_per_k_and_mole_of_atoms": 18.6, "zero_point_energy_mev_per_atom": 71.9}, "vibrations": {"method": "Our sums over the same harmonic r²SCAN+rVV10 modes and Allen–Feldman diffusivities of our DFT code, with the cells pooled. A participation ratio is 1 where all atoms share a mode's energy equally.", "known_error": "They weren't checked against measurements. In four cells of various glasses, VASP's wavenumbers agreed within about 5 cm⁻¹ (root mean square). So small a cell describes the lowest band poorly, and overstates a localised mode's participation ratio.", "columns": ["per cent of the modes", "their mean diffusivity in mm²/s", "per cent of the conductivity at 300 K", "their mean participation ratio at Γ", "per cent of the infrared intensity at Γ, by the Born charges of every cell"], "by_wavenumber_per_cm": {"0 to 50": [1.2, 1.064, 5.2, 0.17, 0.1], "50 to 100": [6.5, 0.497, 12.7, 0.21, 0.6], "100 to 150": [8.9, 0.371, 12.7, 0.23, 1.4], "150 to 200": [7.9, 0.329, 9.7, 0.33, 2.8], "200 to 250": [7.8, 0.315, 8.9, 0.39, 6.2], "250 to 300": [7.5, 0.32, 8.3, 0.4, 8.8], "300 to 350": [7.6, 0.324, 8.0, 0.41, 11.2], "350 to 400": [7.4, 0.318, 7.2, 0.4, 12.5], "400 to 450": [7.5, 0.316, 6.7, 0.39, 12.0], "450 to 500": [7.1, 0.304, 5.6, 0.36, 10.6], "500 to 550": [6.5, 0.288, 4.5, 0.32, 9.4], "550 to 600": [5.4, 0.279, 3.3, 0.3, 6.3], "600 to 650": [4.3, 0.289, 2.4, 0.28, 4.7], "650 to 700": [3.8, 0.271, 1.8, 0.27, 3.8], "700 to 750": [3.6, 0.263, 1.5, 0.23, 3.0], "750 to 800": [3.2, 0.229, 1.0, 0.19, 2.6], "800 to 850": [2.2, 0.193, 0.5, 0.13, 2.1], "850 to 900": [1.0, 0.126, 0.1, 0.07, 1.0], "900 to 950": [0.5, 0.035, 0.0, 0.03, 0.7], "950 to 1000": [0.1, 0.087, 0.0, 0.03, 0.1]}}, "dielectric_response": {"method": "Perturbation theory in r²SCAN+rVV10 by our DFT code, on a shifted 2×2×2 mesh, with the ions' part from the harmonic modes at Γ. One soft mode can dominate that part in a cell, so these are medians over every cell.", "known_error": "These weren't themselves checked against measurements. In 356 oxide cells both constants were a median 2% above those of a method in VASP, whose static constant erred by about 25% against measured oxides. That one was 1.6 to 1.8 times too high for five of nine films with much La or Zr, and only 0.4 to 0.6 of the four highest measured constants, those of Nb₂O₅, SrTa₂O₆, LaLuO₃ and a bismuth borate.", "electronic_dielectric_constant": 4.09, "static_dielectric_constant": 16.8, "mean_born_charges_e": {"Al": 2.98, "Hf": 4.87, "O": -2.38, "Sc": 3.75}}, "run_times": ["r²SCAN+rVV10 relaxation, perturbation theory with a field and Allen–Feldman sums in our DFT code, 6 runs (98 to 103 atoms): 687 to 815 s each on 16 vCPUs (AMD EPYC)."]}